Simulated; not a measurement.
{"material": "amorphous Al₀.₈Hf₀.₂O₁.₆ on monolayer WS₂", "family": "amorphous insulators on monolayer channels", "design": {"channel": "WS2", "host": "Al", "guest": "Hf", "share": 0.2, "nitrogen": 0}, "what": "one periodic stack of amorphous Al₀.₈Hf₀.₂O₁.₆ and monolayer WS₂, with two interfaces", "formula": "Al40Hf10W12H8O84S24", "method": "A stack is periodic, with one perfect trigonal prismatic sheet of 12 formula units between the two faces of a film of the insulator. The film was melted and quenched alone by the learned potential PET-MAD, with every mass set to 25 u, and four hydrogens on each face, which extra anions balance (two H₂O in an oxide). Restraints kept it within 21 Å, the anions apart, and each hydrogen on an anion near its face. That potential, with D3's dispersion, laid the sheet on the film and set the stack's height. Then r²SCAN+rVV10 relaxed its atoms for up to about eight steps at Γ, and r²SCAN at one other k-point lined up the sheet and the film's middle by the potentials at their atoms. The insulator's edges are medians over 6 cells of the glass alone, which PET-MAD quenched and r²SCAN relaxed. They are from PBE0 with 1/ε∞ of exact exchange, in one snapshot of PET-MAD's zero-point and 300 K vibrations. The sheet is cut from the 2H crystal, as r²SCAN+rVV10 relaxes that. Its edges are the free sheet's in HSE06, each moved as spin–orbit coupling moves r²SCAN's. The code is our DFT code, but for the crystal, the spin–orbit shifts and the glass's ε∞, which are VASP's.", "check_against_measurements": {"summary": "This method failed its check, against 20 barriers for holes by photoemission on MoS₂ and WS₂ of one or more layers. A change of insulator was 1.31 eV off (root mean square), where 0.5 was allowed and predicting no change gives 1.28. The values were 1.0 eV off, and the worst, one each of TiO₂ and ZnO, 2.5 eV. Three changes of channel on silica were 0.95 eV off, against 0.57. Six conduction edges by internal photoemission were from 0.4 eV too low to 1.4 eV too high. These figures are from before hydrogen was tethered to the anions in the melt. The channel's gap, which the barrier for electrons subtracts, is unchecked, as are the density, the permittivity and the bonds.", "properties": {}}, "caveats": ["The barriers rest on the dipoles of the film's faces, which the potential and the assumed amount of hydrogen set, and the standard errors leave that out. The potential feels no long-range field, and nothing keeps a film unpolarised. So a stack's barriers are for the film's middle, between faces whose own can differ by 2 eV. An insulator that is grown on a sheet may meet it quite differently, and its screening of the sheet's gap isn't included.", "A stack has a gap if r²SCAN gives it over 0.3 eV at its one k-point. The others are averaged in, and the mean is unsound if they are the majority.", "By our own rule, a cell is partly crystallised if its cations' strongest Bragg peak is over half a perfect crystal's. Glassy ones have 0.15 to 0.4 of it, and some lie between.", "The hybrid's gaps of these glasses can miss those of real films by about 2 eV either way. Silica's is 9.9 eV against a measured 8.9 (Afanas'ev and Stesmans, 2000).", "The quick quench leaves defects in some films, such as molecules of water, or silicon with under four anions."], "against_photoemission": "This very pair wasn't compared. In the check's Al₂O₃ on monolayer WS₂, the barrier for holes is 0.32 eV above one group's measured value. This design may miss by another amount.", "this_stack": {"electron_barrier_ev": 1.946, "hole_barrier_ev": 3.047, "r2scan_gap_at_one_k_point_ev": 2.499}, "mean_of_all_stacks": {"electron_barrier_ev": 1.955, "hole_barrier_ev": 3.032, "percent_with_a_gap": 100.0}, "partly_crystallised": false, "strongest_bragg_peak_of_the_cations": 0.224, "closest_pair_across_without_hydrogen": {"atoms": "S–O", "angstrom": 3.1}, "hydrogens_on_no_anion": 0, "oxygens_with_two_or_more_hydrogens": 0, "quench_ps": 13.8, "structure_from_learned_potential": {"lattice_angstrom": [[10.97, 0.0, 0.0], [-5.485, 9.5, 0.0], [0.0, 0.0, 25.969]], "sites_fractional": [["W", 0.1756, 0.68, 0.0557], ["S", 0.8427, 0.345, 0.9957], ["S", 0.8425, 0.3458, 0.116], ["W", 0.3422, 0.012, 0.0555], ["S", 0.0089, 0.6782, 0.9954], ["S", 0.009, 0.6786, 0.1159], ["W", 0.1753, 0.1783, 0.0561], ["S", 0.8421, 0.8454, 0.9957], ["S", 0.8424, 0.8452, 0.1163], ["W", 0.3435, 0.5126, 0.0564], ["S", 0.0092, 0.179, 0.9959], ["S", 0.0091, 0.1794, 0.1163], ["W", 0.5089, 0.8454, 0.0558], ["S", 0.1774, 0.5126, 0.9971], ["S", 0.1748, 0.5131, 0.1155], ["W", 0.5092, 0.3452, 0.0559], ["S", 0.1752, 0.0121, 0.9956], ["S", 0.1757, 0.0114, 0.1159], ["W", 0.6758, 0.6787, 0.0559], ["S", 0.3421, 0.3458, 0.996], ["S", 0.3426, 0.3454, 0.1161], ["W", 0.8427, 0.0119, 0.0562], ["S", 0.5086, 0.6784, 0.9958], ["S", 0.5096, 0.68, 0.116], ["W", 0.6756, 0.1788, 0.056], ["S", 0.3425, 0.845, 0.9952], ["S", 0.3425, 0.846, 0.1154], ["W", 0.842, 0.5118, 0.0557], ["S", 0.5093, 0.1788, 0.9955], ["S", 0.5086, 0.1783, 0.1159], ["W", 0.0087, 0.8449, 0.0558], ["S", 0.6751, 0.5119, 0.9955], ["S", 0.6756, 0.5122, 0.116], ["W", 0.0083, 0.3446, 0.0559], ["S", 0.676, 0.0119, 0.996], ["S", 0.6753, 0.0118, 0.1161], ["O", 0.1571, 0.9815, 0.4851], ["Al", 0.0265, 0.9299, 0.5332], ["O", 0.959, 0.6476, 0.4718], ["O", 0.8501, 0.2005, 0.7217], ["O", 0.5946, 0.2245, 0.7368], ["Hf", 0.2278, 0.4695, 0.7465], ["O", 0.6576, 0.7999, 0.4829], ["O", 0.4098, 0.952, 0.4863], ["Al", 0.9386, 0.6571, 0.6886], ["O", 0.7561, 0.6019, 0.3946], ["Al", 0.9692, 0.0785, 0.6005], ["O", 0.9217, 0.1783, 0.4769], ["O", 0.7676, 0.2394, 0.6249], ["Hf", 0.5949, 0.6363, 0.8021], ["O", 0.2528, 0.5356, 0.6027], ["Al", 0.3935, 0.3271, 0.6598], ["Al", 0.0623, 0.5632, 0.4961], ["Hf", 0.9876, 0.4985, 0.835], ["O", 0.8988, 0.9807, 0.5393], ["O", 0.9332, 0.4885, 0.5474], ["O", 0.0451, 0.2555, 0.574], ["O", 0.5715, 0.9596, 0.7926], ["O", 0.7005, 0.3527, 0.4039], ["O", 0.1718, 0.1568, 0.3925], ["Hf", 0.9387, 0.5846, 0.3987], ["O", 0.3768, 0.1541, 0.5464], ["O", 0.682, 0.5506, 0.4925], ["O", 0.0597, 0.4337, 0.8895], ["O", 0.5352, 0.0776, 0.3543], ["O", 0.6422, 0.5072, 0.771], ["Al", 0.9108, 0.2944, 0.3232], ["Al", 0.0776, 0.291, 0.508], ["Al", 0.6426, 0.7588, 0.2952], ["O", 0.9124, 0.9768, 0.7302], ["O", 0.0624, 0.6619, 0.6418], ["Al", 0.1733, 0.3475, 0.6268], ["O", 0.5456, 0.8513, 0.3009], ["O", 0.7503, 0.7914, 0.2437], ["Al", 0.2887, 0.3237, 0.4263], ["O", 0.699, 0.2536, 0.5135], ["Al", 0.4694, 0.4117, 0.3319], ["O", 0.4253, 0.7443, 0.524], ["O", 0.7716, 0.3038, 0.2947], ["Al", 0.1776, 0.5357, 0.3734], ["O", 0.9543, 0.4343, 0.4455], ["O", 0.4434, 0.2765, 0.465], ["O", 0.0266, 0.764, 0.7382], ["Hf", 0.7354, 0.1539, 0.7889], ["Al", 0.8405, 0.5865, 0.5275], ["Al", 0.1036, 0.978, 0.4189], ["Hf", 0.6384, 0.9691, 0.3679], ["O", 0.1609, 0.4751, 0.5031], ["O", 0.1692, 0.6739, 0.4102], ["Al", 0.3568, 0.083, 0.4807], ["Al", 0.5251, 0.8602, 0.4735], ["O", 0.4268, 0.5007, 0.5204], ["Al", 0.9948, 0.1634, 0.7178], ["O", 0.8328, 0.4683, 0.6988], ["O", 0.3172, 0.3098, 0.5982], ["O", 0.797, 0.3346, 0.8238], ["O", 0.4054, 0.623, 0.7824], ["O", 0.489, 0.2623, 0.326], ["Al", 0.3631, 0.0675, 0.3402], ["O", 0.7321, 0.8377, 0.355], ["Al", 0.6485, 0.26, 0.3416], ["Al", 0.6088, 0.4403, 0.4345], ["O", 0.9682, 0.6751, 0.8378], ["O", 0.0635, 0.1746, 0.6576], ["Hf", 0.1599, 0.8437, 0.793], ["Al", 0.3063, 0.8476, 0.3999], ["Al", 0.2815, 0.0762, 0.6029], ["O", 0.2994, 0.3472, 0.3055], ["Al", 0.6034, 0.6473, 0.5216], ["Al", 0.8774, 0.3373, 0.679], ["O", 0.2094, 0.0672, 0.306], ["O", 0.9171, 0.93, 0.4378], ["O", 0.3159, 0.5266, 0.2163], ["Hf", 0.7884, 0.2436, 0.4499], ["O", 0.2149, 0.4196, 0.4018], ["O", 0.2875, 0.6123, 0.3169], ["Al", 0.1042, 0.7553, 0.5834], ["O", 0.5428, 0.9881, 0.6825], ["O", 0.2966, 0.0095, 0.4075], ["Al", 0.8342, 0.7877, 0.3929], ["Al", 0.3694, 0.3121, 0.5293], ["O", 0.8159, 0.7103, 0.6669], ["O", 0.1875, 0.7116, 0.5364], ["Al", 0.3146, 0.5693, 0.5388], ["Al", 0.36, 0.7879, 0.2901], ["O", 0.8636, 0.1034, 0.8231], ["O", 0.2116, 0.7221, 0.8382], ["Al", 0.8199, 0.9814, 0.4793], ["O", 0.5486, 0.9755, 0.577], ["O", 0.5259, 0.5547, 0.8692], ["Al", 0.3789, 0.8735, 0.5504], ["O", 0.3007, 0.8769, 0.3301], ["O", 0.1011, 0.0186, 0.5927], ["Hf", 0.9341, 0.9758, 0.8071], ["O", 0.2153, 0.263, 0.4904], ["O", 0.0716, 0.495, 0.7703], ["O", 0.7293, 0.4778, 0.5849], ["Al", 0.7814, 0.8543, 0.6848], ["O", 0.7818, 0.7911, 0.823], ["O", 0.1206, 0.264, 0.763], ["Al", 0.3403, 0.5117, 0.2801], ["O", 0.9554, 0.7562, 0.558], ["Al", 0.7717, 0.343, 0.57], ["O", 0.3158, 0.7861, 0.2273], ["O", 0.3015, 0.4053, 0.6848], ["O", 0.4576, 0.8274, 0.408], ["Al", 0.6814, 0.5743, 0.6256], ["O", 0.2698, 0.9083, 0.5968], ["O", 0.5246, 0.5739, 0.2986], ["O", 0.0614, 0.4142, 0.6689], ["O", 0.1136, 0.9812, 0.8209], ["O", 0.5737, 0.435, 0.6704], ["O", 0.6252, 0.7801, 0.7208], ["O", 0.2913, 0.6647, 0.7012], ["O", 0.0123, 0.2189, 0.3069], ["O", 0.3349, 0.9359, 0.7468], ["O", 0.6356, 0.6698, 0.587], ["O", 0.0088, 0.8124, 0.3807], ["O", 0.7938, 0.9822, 0.6368], ["O", 0.4682, 0.4389, 0.3978], ["Hf", 0.4702, 0.8223, 0.7368], ["Al", 0.6574, 0.4037, 0.7253], ["O", 0.3688, 0.1491, 0.6646], ["O", 0.8005, 0.1729, 0.3736], ["Al", 0.1473, 0.1952, 0.3272], ["O", 0.0053, 0.4721, 0.348], ["O", 0.6811, 0.0135, 0.4493], ["Al", 0.6602, 0.0376, 0.6276], ["Al", 0.1766, 0.5915, 0.6502], ["Al", 0.4515, 0.0773, 0.7069], ["H", 0.1414, 0.971, 0.2975], ["H", 0.7931, 0.8768, 0.2243], ["H", 0.3326, 0.4713, 0.1916], ["H", 0.3102, 0.7093, 0.2074], ["H", 0.5605, 0.5279, 0.8985], ["H", 0.1367, 0.474, 0.9134], ["H", 0.2977, 0.7197, 0.8409], ["H", 0.8835, 0.6792, 0.8313]]}, "structure_after_r2scan": {"lattice_angstrom": [[10.97, 0.0, 0.0], [-5.485, 9.5, 0.0], [0.0, 0.0, 25.969]], "sites_fractional": [["W", 0.241, 0.766, 0.0381], ["S", 0.9087, 0.4329, 0.977], ["S", 0.9074, 0.4325, 0.0982], ["W", 0.4075, 0.0989, 0.0382], ["S", 0.0746, 0.766, 0.9773], ["S", 0.0741, 0.7653, 0.0985], ["W", 0.2394, 0.2643, 0.0391], ["S", 0.9073, 0.9322, 0.9775], ["S", 0.9072, 0.932, 0.0985], ["W", 0.4077, 0.5997, 0.039], ["S", 0.0744, 0.2654, 0.978], ["S", 0.0729, 0.2653, 0.0991], ["W", 0.5741, 0.9323, 0.0381], ["S", 0.2421, 0.5992, 0.9781], ["S", 0.2402, 0.5996, 0.0989], ["W", 0.5745, 0.432, 0.0388], ["S", 0.2405, 0.0993, 0.978], ["S", 0.2404, 0.0975, 0.0989], ["W", 0.7404, 0.7654, 0.0381], ["S", 0.4061, 0.4312, 0.9794], ["S", 0.4075, 0.4319, 0.0993], ["W", 0.9074, 0.099, 0.0381], ["S", 0.5734, 0.765, 0.9779], ["S", 0.575, 0.7667, 0.099], ["W", 0.741, 0.2659, 0.0377], ["S", 0.4075, 0.9325, 0.9776], ["S", 0.4076, 0.9323, 0.0986], ["W", 0.9077, 0.5991, 0.0378], ["S", 0.5738, 0.2659, 0.9778], ["S", 0.5748, 0.2651, 0.0987], ["W", 0.074, 0.9318, 0.0381], ["S", 0.74, 0.5984, 0.9777], ["S", 0.7418, 0.5995, 0.0987], ["W", 0.0744, 0.4323, 0.0382], ["S", 0.7408, 0.0987, 0.9774], ["S", 0.7408, 0.0994, 0.0984], ["O", 0.1384, 0.9597, 0.4901], ["Al", 0.007, 0.9066, 0.538], ["O", 0.9402, 0.6225, 0.4772], ["O", 0.8325, 0.1778, 0.7288], ["O", 0.5769, 0.2034, 0.7437], ["Hf", 0.2079, 0.4478, 0.7528], ["O", 0.6382, 0.7771, 0.4882], ["O", 0.3936, 0.9313, 0.4929], ["Al", 0.921, 0.6345, 0.6949], ["O", 0.7364, 0.5778, 0.3995], ["Al", 0.9511, 0.0546, 0.6063], ["O", 0.9042, 0.1551, 0.4817], ["O", 0.7497, 0.2161, 0.6312], ["Hf", 0.5825, 0.6237, 0.8018], ["O", 0.2352, 0.5119, 0.6082], ["Al", 0.3741, 0.3048, 0.6654], ["Al", 0.042, 0.5375, 0.5024], ["Hf", 0.9915, 0.4765, 0.8402], ["O", 0.8798, 0.9579, 0.5446], ["O", 0.9135, 0.4643, 0.5533], ["O", 0.0277, 0.2311, 0.5793], ["O", 0.5559, 0.9389, 0.7987], ["O", 0.6802, 0.3279, 0.4092], ["O", 0.153, 0.1344, 0.3961], ["Hf", 0.9201, 0.5618, 0.4039], ["O", 0.3556, 0.1299, 0.5521], ["O", 0.6637, 0.5281, 0.4977], ["O", 0.1185, 0.4195, 0.8705], ["O", 0.5162, 0.0553, 0.3596], ["O", 0.6283, 0.4886, 0.7758], ["Al", 0.8896, 0.2688, 0.3273], ["Al", 0.0594, 0.2669, 0.5133], ["Al", 0.6235, 0.737, 0.3003], ["O", 0.8957, 0.954, 0.7367], ["O", 0.0432, 0.6388, 0.6475], ["Al", 0.1541, 0.3241, 0.6325], ["O", 0.5251, 0.8279, 0.3055], ["O", 0.7333, 0.7738, 0.2491], ["Al", 0.2647, 0.3022, 0.4298], ["O", 0.6829, 0.2304, 0.5188], ["Al", 0.4486, 0.3897, 0.3368], ["O", 0.4063, 0.7215, 0.529], ["O", 0.7488, 0.2754, 0.2992], ["Al", 0.1572, 0.5137, 0.375], ["O", 0.9371, 0.4112, 0.4508], ["O", 0.4308, 0.2538, 0.4717], ["O", 0.0102, 0.7474, 0.7432], ["Hf", 0.7241, 0.1319, 0.7976], ["Al", 0.8212, 0.5623, 0.5329], ["Al", 0.0855, 0.9555, 0.4236], ["Hf", 0.6184, 0.9461, 0.3727], ["O", 0.1423, 0.4511, 0.5087], ["O", 0.1494, 0.6514, 0.412], ["Al", 0.3396, 0.0606, 0.4862], ["Al", 0.5048, 0.8379, 0.4784], ["O", 0.4086, 0.478, 0.5261], ["Al", 0.9763, 0.1397, 0.7237], ["O", 0.8143, 0.4454, 0.7044], ["O", 0.2979, 0.2864, 0.6038], ["O", 0.7988, 0.3117, 0.8348], ["O", 0.3861, 0.6062, 0.7862], ["O", 0.4686, 0.2401, 0.3314], ["Al", 0.3442, 0.0452, 0.3444], ["O", 0.7116, 0.8141, 0.3604], ["Al", 0.628, 0.2373, 0.3465], ["Al", 0.588, 0.4149, 0.4401], ["O", 0.959, 0.6469, 0.8421], ["O", 0.0452, 0.151, 0.6635], ["Hf", 0.1431, 0.8188, 0.7984], ["Al", 0.2864, 0.8242, 0.402], ["Al", 0.2623, 0.0532, 0.6088], ["O", 0.2796, 0.3261, 0.3091], ["Al", 0.5848, 0.6249, 0.5271], ["Al", 0.8594, 0.3143, 0.6857], ["O", 0.1916, 0.0457, 0.3098], ["O", 0.8982, 0.9068, 0.4429], ["O", 0.3041, 0.5105, 0.2176], ["Hf", 0.7709, 0.2211, 0.4547], ["O", 0.1939, 0.3987, 0.4047], ["O", 0.2652, 0.5885, 0.3177], ["Al", 0.0858, 0.7329, 0.5891], ["O", 0.5273, 0.9673, 0.6885], ["O", 0.2773, 0.9854, 0.4119], ["Al", 0.8148, 0.764, 0.398], ["Al", 0.3525, 0.2895, 0.5341], ["O", 0.7972, 0.6872, 0.6729], ["O", 0.1681, 0.6873, 0.5423], ["Al", 0.2962, 0.5468, 0.5443], ["Al", 0.3411, 0.7665, 0.2921], ["O", 0.8474, 0.0755, 0.8305], ["O", 0.2032, 0.7007, 0.8426], ["Al", 0.8005, 0.9582, 0.4844], ["O", 0.5314, 0.9507, 0.5833], ["O", 0.4953, 0.5436, 0.8681], ["Al", 0.3618, 0.8514, 0.5565], ["O", 0.284, 0.856, 0.333], ["O", 0.0813, 0.9933, 0.5982], ["Hf", 0.9228, 0.9529, 0.8134], ["O", 0.1991, 0.2425, 0.4944], ["O", 0.0476, 0.4777, 0.7704], ["O", 0.7093, 0.4535, 0.5905], ["Al", 0.765, 0.832, 0.6914], ["O", 0.7705, 0.7679, 0.8272], ["O", 0.1011, 0.2426, 0.7687], ["Al", 0.323, 0.4897, 0.2815], ["O", 0.9368, 0.7327, 0.5631], ["Al", 0.7526, 0.3187, 0.5758], ["O", 0.2988, 0.7752, 0.2297], ["O", 0.2821, 0.3828, 0.691], ["O", 0.4373, 0.8054, 0.4128], ["Al", 0.6629, 0.5517, 0.6311], ["O", 0.2519, 0.8855, 0.6026], ["O", 0.5056, 0.5519, 0.303], ["O", 0.0422, 0.39, 0.6733], ["O", 0.1032, 0.9588, 0.8269], ["O", 0.5545, 0.4129, 0.676], ["O", 0.6098, 0.7583, 0.7284], ["O", 0.2733, 0.6433, 0.7056], ["O", 0.9909, 0.1929, 0.3105], ["O", 0.3196, 0.9117, 0.7523], ["O", 0.6183, 0.6474, 0.5923], ["O", 0.9894, 0.789, 0.3862], ["O", 0.7762, 0.9591, 0.6433], ["O", 0.4458, 0.4125, 0.4031], ["Hf", 0.4492, 0.801, 0.7435], ["Al", 0.6394, 0.3814, 0.7305], ["O", 0.3509, 0.1265, 0.6705], ["O", 0.7821, 0.1483, 0.3785], ["Al", 0.1279, 0.172, 0.3304], ["O", 0.9823, 0.4468, 0.3522], ["O", 0.6619, 0.9906, 0.4542], ["Al", 0.6433, 0.0151, 0.6339], ["Al", 0.1578, 0.568, 0.6552], ["Al", 0.4359, 0.056, 0.713], ["H", 0.1325, 0.9567, 0.2931], ["H", 0.7825, 0.8639, 0.2328], ["H", 0.3377, 0.474, 0.191], ["H", 0.2855, 0.699, 0.2077], ["H", 0.5358, 0.5187, 0.896], ["H", 0.2107, 0.4615, 0.8857], ["H", 0.2909, 0.7016, 0.8468], ["H", 0.8701, 0.6417, 0.8347]]}, "definitions": "The barrier for holes is the channel's valence edge less the insulator's, and that for electrons is the insulator's conduction edge less the channel's. By our own rule, the glass's valence edge passes over one filled level for every 20 anions, which in oxides usually puts it 0.2 to 0.7 eV under the highest, and with nitrogen can put it further. Its conduction edge passes over up to as many empty levels that are spread over fewer than ten atoms.", "run_times": ["r²SCAN and HSE06 on the channel in our DFT code, 2 runs (3 to 12 atoms): 22 to 28 s each on 16 vCPUs (AMD EPYC, Intel Xeon).", "melt, quench and vibrations of the glass with PET-MAD, 6 runs (117 atoms): 940 to 1,363 s each on 4 vCPUs (Intel Xeon).", "r²SCAN relaxation of the glass in our DFT code, 6 runs (117 atoms): 84 to 136 s each on 16 vCPUs (AMD EPYC).", "levels of the glass in our DFT code, once with HSE06 and twice with dielectric-dependent PBE0, 6 runs (117 atoms): 218 to 411 s each on 16 vCPUs (AMD EPYC).", "melt and quench of the film with PET-MAD, 16 runs (142 atoms): 1,001 to 2,588 s each on 4 vCPUs (AMD EPYC, Intel Xeon).", "relaxation of the sheet on the film with PET-MAD and D3, 16 runs (178 atoms): 310 to 1,304 s each on 4 vCPUs (AMD EPYC, Intel Xeon).", "r²SCAN+rVV10 relaxation of the stack in our DFT code, 16 runs (178 atoms): 63 to 173 s each on 16 vCPUs (AMD EPYC, Intel Xeon)."]}